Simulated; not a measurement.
{"formula": "ZnMn4Se8", "space_group": "F-43m", "property": "magnetic moments under pressure", "method": {"name": "r²SCAN, from cells of slightly less and more volume with the shape and atoms relaxed, at 0 K", "program": "dft", "known_error": "In our tests of r²SCAN on three strongly magnetic metals, the net moment's fall with pressure was within 12% of the measured one in two of them, but three times too small in YFe₂, and in 29 crystals whose d ln m/d ln V was 1 or more, another meta-GGA found no magnetic order in half, and typically differed by a factor of two in the rest."}, "notes": ["The remaining notes are on the crystal's structure and ground state.", "Without a U, r²SCAN can turn an insulating sulfide or selenide with moments into a metal, as r²SCAN did GaV₄S₈ in our tests, though most such metals had no gap in HSE06 either.", "r²SCAN can give a metal moments that are too large, or that the real one lacks, and can choose the wrong order."], "caution": "The crystal's structure or ground state is in some doubt; see the notes after the results.", "structure": {"cell": {"a": 10.438}, "sites": [["Zn", "4a", 0, 0, 0], ["Mn", "16e", 0.3809, 0.3809, 0.3809], ["Se", "16e", 0.1344, 0.1344, 0.1344], ["Se", "16e", 0.6201, 0.6201, 0.6201]], "relaxed_in": "r²SCAN", "starting_structure": "a guess, made by putting other elements into a known structure and scaling its cell"}, "values": {"log_moment_slope_with_log_volume": 0.6, "hydrostatic_bulk_modulus_GPa": 50.9}, "ground_state": {"method": "r²SCAN", "program": "dft", "energy_above_hull_meV_per_atom": 22, "magnetic_order": "ferromagnetic"}, "notes_on_the_results": {"notes": ["With 2% less and more volume (steps of 0.02 in ln V), and the shape and atoms relaxed, in the same magnetic order, the pressure changes by +1.06 and −0.97 GPa, which is a bulk modulus of 50.9 GPa.", "The integral of the spin density's size, which is 1.34 μB per atom, changes by −1.19% when squeezed and by +1.20% when stretched, so d ln m/d ln V is 0.60. The net moment doesn't change.", "The remaining notes are on the crystal's structure and ground state.", "The Mn ions lie on a symmetry axis and, by a rough count from the net moment, may have their d level partly filled, and no run started from a Jahn–Teller distortion that alternates from ion to ion. So r²SCAN could have missed a gap that needs such a distortion, or an order of the orbitals or charges."]}, "run_times": {"this_property": ["r²SCAN relaxation in a fixed cell, 3 runs (13 atoms, 7×7×7 k-mesh, spin-polarised): from 33 s (3 steps) to 66 s (5 steps) on 16 vCPUs (Intel Xeon), summing to 2.7 min."]}}